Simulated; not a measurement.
{"formula": "Na2SrNpCl8", "space_group": "P2/m", "property": "relaxed structure and formation energy", "method": {"name": "r²SCAN+rVV10", "program": "dft", "known_error": "On compounds of Pa to Cm in our tests, with or without rVV10, it missed over 50 measured formation enthalpies by 0.07 to 0.08 eV per atom and 147 volumes by 2.2% on average."}, "notes": ["A learned potential took the relaxation's first steps, and DFT finished it. No distortion of lower symmetry was looked for, except any that an order of spins or orbitals brings, so the crystal may be unstable against one.", "The values with spin–orbit coupling rest on a further run, with no atom moved and the spins started along c. All the others leave it out. With Pa to Cm we haven't tested the coupling's effect on the formation energy against measurement, and it can differ much between functionals and between programs.", "The hull is built from a list of measured and predicted phases of these elements, in the same method. Most of those were relaxed by a learned potential and then loosely by DFT, which in a few left the potential's cell as it was.", "In our tests the cohesive energies of Th to Cm missed by up to 1 eV per atom.", "A label such as Cl1 counts that element's sites, in the structure's order.", "Our list of phases has no other structure of this formula, so none was compared.", "A partly filled 5f shell has several states in r²SCAN, and a calculation can end in one that is up to 0.1 eV per atom above the lowest, with another gap and another ranking of the magnetic orders.", "The moments on neptunium are the spins alone, without the orbital moment, which opposes the spin and is usually as large or larger. The real moments on neptunium, and their order, may be quite different, or they may vanish.", "Neptunium has no stable isotope, so this crystal is radioactive.", "With spin–orbit coupling a gap in r²SCAN+rVV10 is usually too narrow, so it needn't be nearer the real one than the gap without.", "r²SCAN+rVV10 can choose the wrong magnetic order, or give one to a crystal that really has none."], "caution": "Some of these results are doubtful; see the notes after them.", "structure": {"cell": {"a": 6.24, "b": 8.529, "c": 6.443, "beta": 91.35}, "sites": [["Na", "2i", 0, 0.2394, 0], ["Sr", "1g", 0.5, 0, 0.5], ["Np", "1h", 0.5, 0.5, 0.5], ["Cl", "2m", 0.2319, 0, 0.1535], ["Cl", "2n", 0.2483, 0.5, 0.1726], ["Cl", "4o", 0.2649, 0.2762, 0.6558]], "relaxed_in": "r²SCAN+rVV10", "before_relaxation": {"source": "a calculated one from the Alexandria database", "space_group": "P2/m", "cell": {"a": 6.556, "b": 8.668, "c": 6.63, "beta": 92.4}, "sites": [["Na", "2i", 0, 0.2363, 0], ["Sr", "1g", 0.5, 0, 0.5], ["Np", "1h", 0.5, 0.5, 0.5], ["Cl", "2m", 0.2065, 0, 0.1835], ["Cl", "2n", 0.2254, 0.5, 0.2041], ["Cl", "4o", 0.2999, 0.2778, 0.6773]]}}, "values": {"formation_energy_eV_per_atom": -2.319, "energy_above_hull_meV_per_atom": 57, "cohesive_energy_eV_per_atom": 3.95, "band_gap_eV": 1.77, "gap_is_direct": false, "least_direct_gap_eV": 1.78, "density_g_per_cm3": 3.17, "volume_Å3_per_atom": 28.57, "magnetic_order": "ferromagnetic", "kind_of_order_is_decided_in_this_method": false, "net_moment_μB_per_formula_unit": 3.0, "formation_energy_with_spin_orbit_eV_per_atom": -2.317, "band_gap_with_spin_orbit_eV": 1.58, "dimensions_of_bonding": 3, "is_polar": false, "nearest_neighbours_Å": {"Np–Cl": 2.6, "Na–Cl": 2.68, "Sr–Cl": 2.76}, "neighbours": {"Na": "6 Cl (2 at 2.68, 2 at 2.81 and 2 at 2.92 Å) [NaCl₆ octahedron, angles 81 to 99°]", "Sr": "6 Cl (2 at 2.76 and 4 at 2.96 Å) [SrCl₆ octahedron, angles 75 to 105°]", "Np": "6 Cl (2 at 2.60 and 4 at 2.62 Å) [NpCl₆ octahedron, angles 87 to 93°]", "Cl1": "2 Na at 2.68 Å and 1 Sr at 2.76 Å", "Cl2": "1 Np at 2.60 Å and 2 Na at 2.92 Å", "Cl3": "1 Np at 2.62 Å, 1 Na at 2.81 Å and 1 Sr at 2.96 Å"}, "lowest_mixture_of_other_formulas": [{"formula": "Na2NpCl6", "space_group": "P4_2/mnm", "share_of_atoms": 0.75, "formation_energy_eV_per_atom": -2.19, "structure_is_from": "Alexandria"}, {"formula": "SrCl2", "space_group": "Pnma", "share_of_atoms": 0.25, "formation_energy_eV_per_atom": -2.932, "structure_is_by_analogy": true}], "energy_above_that_mixture_meV_per_atom": 57}, "notes_on_the_results": {"notes": ["Another state ties with parallel spins, which are shown by convention.", "The lowest orders that were compared lie within 1 meV per magnetic atom of each other, so in this method the crystal would order only below about 10 K, if at all, unless other pairs of spins couple more strongly.", "Through its 6 Cl, Na shares edges with 2 Na, and corners with 4 Sr and 4 Np. Through its 6 Cl, Sr shares edges with 2 Np, and corners with 8 Na. Through its 6 Cl, Np shares edges with 2 Sr, and corners with 8 Na.", "The formation energy is relative to bcc Na, fcc Sr (ferromagnetic in r²SCAN+rVV10, unlike the real metal; the moments lower that metal by about 8 meV per Sr atom), α-Np and Cl₂ molecules.", "The SrCl₂ in the mixture lies 9 meV per atom below a measured form, which is in space group Fm-3m (COD 1541509).", "The magnetic order is undecided, since the lowest states are too close to rank with confidence.", "The band gap is indirect, from a point near k = (0.14, 0.5, −0.17) to the zone-boundary point k = (0, 0.5, 0). At their nearest, the two edges' k-points lie 0.22 Å⁻¹ apart. Both edges of the gap belong to the majority spin. The least direct gap within one spin lies at a point near k = (0.14, 0.5, −0.18). r²SCAN puts the filled 5f levels of neptunium too high and the empty ones too low, so the real gap may be much wider than r²SCAN's, as it was by 1.5 to 2 eV in our tests of three dioxides. Here k is in the reciprocal axes of the conventional cell."]}, "run_times": {"relaxation_and_ground_state": ["The learned potential PET-OMat, first guess at the structure, which DFT may not use (12 atoms): 9 s on 4 vCPUs (AMD EPYC).", "r²SCAN+rVV10 single point, 6 runs (12 atoms): from 36 s (36 k-points, light settings) to 1.7 min (36 k-points, spin-polarised) on 4 vCPUs (Intel Xeon), summing to 7.9 min.", "r²SCAN+rVV10 single point, 10 runs (spin-polarised): from 22 s (24 atoms, 16 k-points, light settings) to 2.7 min (24 atoms, 60 k-points) on 16 vCPUs (Intel Xeon), summing to 8.8 min.", "r²SCAN+rVV10 relaxation (12 atoms, 36 k-points, spin-polarised, 14 steps): 2.1 min on 16 vCPUs (Intel Xeon).", "r²SCAN+rVV10 single point with band energies, 5 runs (12 atoms, spin-polarised): from 37 s (24 k-points, bands at 17 k-points) to 69 s (120 k-points, bands at 89 k-points) on 16 vCPUs (Intel Xeon), summing to 5.0 min.", "r²SCAN+rVV10+SOC single point with band energies, 2 runs (12 atoms, 24 k-points): 2.2 min (bands at 17 k-points) and 7.4 min (with a search for the band edges over many further k-points) on 16 vCPUs (Intel Xeon).", "Together these used 7.3 vCPU-hours."]}}